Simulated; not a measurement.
{"formula": "Pt3Ga2", "space_group": "P6_3/mmc", "property": "relaxed structure and formation energy", "method": {"name": "r²SCAN", "program": "our DFT code", "known_error": "On alloys and other crystals with few anions or none in our tests, it missed measured formation enthalpies by 0.05 eV per atom and volumes by 1.5% on average. Its competing phases and elements may have used any of our builds. Put on one zero, their energies agreed within 0.13 meV per atom in nine of ten, but about one magnetic run in fifty ended in another state."}, "notes": ["A learned potential took the relaxation's first steps, and DFT finished it. No distortion of lower symmetry was looked for, except any that an order of spins or orbitals brings, so the crystal may be unstable against one.", "The values with spin–orbit coupling rest on a further run, with no atom moved. All the others leave it out. In our tests on six compounds, our DFT code and VASP differed by 0.01 eV per atom on average in the coupling's effect on the formation energy.", "The hull is built from a list of measured and predicted phases of these elements, in the same method. Most of those were relaxed by a learned potential and then loosely by DFT, which in a few left the potential's cell as it was.", "In our tests the cohesive energies of 22 transition metals missed by 0.4 eV per atom on average, and a compound carries its elements' errors in proportion.", "The states at the Fermi level are averaged over about 0.1 eV.", "A label such as Ga1 counts that element's sites, in the structure's order.", "The formation energy is relative to fcc Pt and α-Ga.", "Our list of phases has no other structure of this formula, so none was compared."], "structure": {"cell": {"a": 5.435, "c": 13.072}, "sites": [["Pt", "12k", 0.1663, 0.3326, 0.0967], ["Ga", "2b", 0, 0, 0.25], ["Ga", "2c", "1/3", "2/3", 0.25], ["Ga", "4f", "1/3", "2/3", 0.5754]], "relaxed_in": "r²SCAN", "before_relaxation": {"source": "a guess, made by putting other elements into another crystal's structure, and relaxing or resizing it with learned potentials", "space_group": "P6_3/mmc", "cell": {"a": 5.424, "c": 13.188}, "sites": [["Pt", "12k", 0.1659, 0.3318, 0.0981], ["Ga", "2b", 0, 0, 0.25], ["Ga", "2c", "1/3", "2/3", 0.25], ["Ga", "4f", "1/3", "2/3", 0.5713]]}}, "values": {"formation_energy_eV_per_atom": -0.632, "energy_above_hull_meV_per_atom": 0, "cohesive_energy_eV_per_atom": 5.18, "band_gap_eV": 0.0, "states_at_fermi_level_per_eV_per_atom": 0.12, "unenhanced_sommerfeld_coefficient_mJ_per_K2_per_mol_of_atoms": 0.29, "density_g_per_cm3": 14.4, "volume_Å3_per_atom": 16.72, "magnetic_order": "none", "formation_energy_with_spin_orbit_eV_per_atom": -0.594, "band_gap_with_spin_orbit_eV": 0.0, "states_at_fermi_level_with_spin_orbit_per_eV_per_atom": 0.15, "dimensions_of_bonding": 3, "is_polar": false, "nearest_neighbours_Å": {"Pt–Ga": 2.54}, "neighbours": {"Pt": "5 Ga at 2.54 to 2.74 Å and 6 Pt (2 at 2.71, 2 at 2.72 and 2 at 2.97 Å)", "Ga1": "6 Pt at 2.54 Å and 3 Ga at 3.14 Å", "Ga2": "6 Pt at 2.55 Å and 3 Ga at 3.14 Å", "Ga3": "9 Pt (6 at 2.73 and 3 at 2.74 Å)"}, "lowest_mixture_of_other_formulas": [{"formula": "Pt2Ga", "space_group": "Pnma", "share_of_atoms": 0.6, "formation_energy_eV_per_atom": -0.576, "structure_is_by_analogy": true}, {"formula": "PtGa", "space_group": "P6_3/mmc", "share_of_atoms": 0.4, "formation_energy_eV_per_atom": -0.708, "structure_is_from": "Alexandria"}], "energy_above_that_mixture_meV_per_atom": -3}, "notes_on_the_results": {"notes": ["The relaxed crystal is itself among the listed phases, one built by analogy with a form of Pt₃In₂.", "No lower state came from starting with parallel spins.", "Its electrons could fill whole bands, but these overlap the next by at least 0.79 eV."]}, "run_times": {"relaxation_and_ground_state": ["The learned potential PET-MAD, first guess at the structure, which DFT may not use (20 atoms): 14 s on 4 vCPUs (AMD EPYC).", "Our DFT code, r²SCAN single point, 2 runs (20 atoms): 14 s (147 k-points, light settings) and 24 s (50 k-points, spin-polarised) on 4 vCPUs (AMD EPYC).", "Our DFT code, r²SCAN single point, 3 runs (20 atoms): from 7 s (147 k-points, spin-polarised, light settings) to 14 s (324 k-points) on 16 vCPUs, summing to 30 s.", "Our DFT code, r²SCAN relaxation, 2 runs (20 atoms): 13 s (147 k-points, 5 steps) and 16 s (324 k-points, 3 steps) on 16 vCPUs (AMD EPYC).", "Our DFT code, r²SCAN single point with band energies (20 atoms, 147 k-points, bands at 71 k-points): 21 s on 16 vCPUs (Intel Xeon).", "Our DFT code, r²SCAN single point with density of states (20 atoms, 81 k-points, 648-point k-mesh for the density of states): 14 s on 16 vCPUs (AMD EPYC).", "Our DFT code, r²SCAN+SOC single point with density of states (20 atoms, 81 k-points, 648-point k-mesh for the density of states): 43 s on 16 vCPUs (AMD EPYC).", "Together these used 40 vCPU-minutes."]}}